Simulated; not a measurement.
{"formula": "Sr2Pd4Ga3Sb", "space_group": "P-4m2", "property": "electric field gradients and quadrupole couplings", "method": {"name": "r²SCAN", "program": "our DFT code", "known_error": "In our tests on 74 crystals, 83 quadrupole couplings of various elements lay typically 10% from the measured ones, and within 25% four times in five, though small ones can be far off."}, "notes": ["The gradients are for atoms at rest. Vzz is the tensor's principal value of largest size. A coupling is the size of eQVzz/h, for the isotope's tabulated quadrupole moment Q (Stone, IAEA, INDC(NDS)-0833, 2021). A site's number counts its element's sites in the structure's order.", "Spin–orbit coupling is left out, which can move the gradients at and beside Sb. In our tests it moved some heavy elements' by next to nothing, and Bi's in Bi₂Se₃ by over half."], "caution": "Some of these results are doubtful; see the notes after them.", "values": {"sites": {"Sr": {"Vzz_1e21_V_per_m2": -1.31, "asymmetry": 0.66, "isotope": "87Sr", "quadrupole_coupling_size_MHz": 9.7, "highest_NQR_line_MHz": 1.56}, "Pd1": {"Vzz_1e21_V_per_m2": 8.18, "asymmetry": 0.0, "isotope": "105Pd", "quadrupole_coupling_size_MHz": 130, "highest_NQR_line_MHz": 39.1}, "Pd2": {"Vzz_1e21_V_per_m2": 8.12, "asymmetry": 0.0, "isotope": "105Pd", "quadrupole_coupling_size_MHz": 130, "highest_NQR_line_MHz": 38.9}, "Pd3": {"Vzz_1e21_V_per_m2": 6.28, "asymmetry": 0.17, "isotope": "105Pd", "quadrupole_coupling_size_MHz": 100, "highest_NQR_line_MHz": 29.9}, "Ga1": {"Vzz_1e21_V_per_m2": -4.5, "asymmetry": 0.0, "isotope": "69Ga", "quadrupole_coupling_size_MHz": 18.6, "highest_NQR_line_MHz": 9.31}, "Ga2": {"Vzz_1e21_V_per_m2": -3.53, "asymmetry": 0.08, "isotope": "69Ga", "quadrupole_coupling_size_MHz": 14.6, "highest_NQR_line_MHz": 7.3}, "Sb": {"Vzz_1e21_V_per_m2": -15.1, "asymmetry": 0.0, "Vzz_axis": "along c", "isotope": "121Sb", "quadrupole_coupling_size_MHz": 199, "highest_NQR_line_MHz": 59.6}}}, "structure": {"cell": {"a": 4.502, "c": 10.253}, "sites": [["Sr", "2g", 0, 0.5, 0.2419], ["Pd", "1a", 0, 0, 0], ["Pd", "1b", 0.5, 0.5, 0], ["Pd", "2g", 0, 0.5, 0.6386], ["Ga", "1c", 0.5, 0.5, 0.5], ["Ga", "2g", 0, 0.5, 0.8853], ["Sb", "1d", 0, 0, 0.5]], "relaxed_in": "r²SCAN", "starting_structure": "a calculated one from the Alexandria database"}, "ground_state": {"method": "r²SCAN", "program": "our DFT code", "energy_above_hull_meV_per_atom": 99, "magnetic_order": "none"}, "notes_on_the_results": {"notes": ["By Löwdin's projections, Sb's p orbital along the axis of Vzz holds 1.24 electrons, and the two across it 1.07 each on average. These counts move charge from anions to cations, so they compare only between sites with like neighbours, and to about 0.03 electron. In our tests an imbalance of under 0.2 electron followed the gradient poorly.", "The gradient at Pd1, Pd2 and Pd3 is what is left of large parts that cancel. In our repeats of gradients over 0.3 × 10²¹ V/m² that passed our other checks, our DFT code's and VASP's sizes differed by over a quarter at 3 of 36 sites of Pd and 12 of 55 of Pt.", "At Sr, Pd1, Pd2, Pd3, Ga1 and Ga2, a coarser mesh of k-points may change the gradient by up to a quarter, or by 0.04 × 10²¹ V/m² where it is small."]}, "run_times": {"this_property": ["Our DFT code, r²SCAN single point with electric field gradients, 2 runs (10 atoms): 17 s (968 k-points) and 26 s (1,960 k-points) on 16 vCPUs (AMD EPYC).", "Our DFT code, r²SCAN single point (10 atoms, 432 k-points): 51 s on 4 vCPUs (AMD EPYC).", "Together these used 15 vCPU-minutes."]}}